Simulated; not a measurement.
{"formula": "CsSnSe3", "space_group": "P-1", "property": "surface energy and band edges", "of": {"face": "(1 1 -1)", "termination": "Se, with Se at 0.48 Å and SnSe at 0.87 Å beneath it as cut"}, "method": {"name": "r²SCAN+rVV10 on a slab, with HSE06 for the band edges that are marked so", "program": "dft", "known_error": "In our tests on ten faces, ionisation energies were on average 0.4 eV off in HSE06 and 0.8 in r²SCAN, and up to 1.1 and 1.7 too low (MgO), and seven faces' affinities 0.3 and 0.4 eV off on average, and up to 0.9 and 1.2; the surface energy is untested."}, "notes": ["The cut breaks 9.7 Cs–Se (3.67 to 3.92 Å) and 2.4 Sn–Se (2.71 Å) bonds per nm², for the two new faces together.", "The slab is bare and stoichiometric. A learned potential (PET-OMat) chose its cut and starting positions, from which r²SCAN+rVV10 relaxed it, with its middle held. A reconstruction may have been missed.", "The values leave out spin–orbit coupling.", "The remaining notes are on the crystal's structure and ground state.", "The gap in r²SCAN+rVV10 is typically 20 to 30% too narrow, by our tests."], "caution": "Some of these results are doubtful; see the notes after them.", "values": {"surface_energy_J_per_m2": 0.26, "ionisation_energy_eV": 5.69, "electron_affinity_eV": 4.36, "ionisation_energy_hse06_eV": 6.04, "electron_affinity_hse06_eV": 4.15, "gap_at_face_eV": 1.33, "tensile_surface_stress_averaged_over_directions_N_per_m": 0.3, "outer_atoms_move_out_from_slab_middle_A": {"Se": -0.1}}, "structure": {"cell": {"a": 7.13, "b": 7.112, "c": 8.08, "alpha": 93.55, "beta": 115.83, "gamma": 109.27}, "sites": [["Cs", "2i", 0.231, 0.1892, 0.3693], ["Sn", "2i", 0.2236, 0.5143, 0.9271], ["Se", "2i", 0.1851, 0.6228, 0.6148], ["Se", "2i", 0.228, 0.6986, 0.2115], ["Se", "2i", 0.3358, 0.2091, 0.9476]], "relaxed_in": "r²SCAN+rVV10", "starting_structure": "a calculated one from the Materials Project", "slab": {"atoms": 50, "thickness_A": 20.5, "surface_cell": {"a": 8.12, "b": 10.43, "gamma": 103.6}}}, "ground_state": {"method": "r²SCAN+rVV10", "program": "dft", "energy_above_hull_meV_per_atom": 0, "magnetic_order": "none"}, "notes_on_the_results": {"notes": ["Relaxing moves Se atoms by up to 1.2 Å, so the values are of a face that has rearranged, and may no longer end as it was cut."]}, "run_times": {"this_property": ["The learned potential PET-OMat, first guess at the structure, which DFT may not use (10 atoms): 8 s on 4 vCPUs (Intel Xeon).", "The learned potential PET-OMat, screening and relaxations of candidate slabs, 3 runs (at most 128 atoms): from 53 s (1 face) to 3.5 min (14 faces) on 16 vCPUs (AMD EPYC), summing to 5.8 min.", "r²SCAN+rVV10 relaxation in a fixed cell, 6 runs (cell with vacuum): from 35 s (40 atoms, 6 k-points, 4 steps) to 66 s (30 atoms, 6 k-points, 9 steps) on 16 vCPUs, summing to 5.2 min.", "r²SCAN+rVV10 single point, 9 runs (cell with vacuum): from 12 s (30 atoms, 6 k-points) to 57 s (50 atoms, 6 k-points) on 16 vCPUs, summing to 3.8 min.", "r²SCAN+rVV10 single point, 3 runs (10 atoms): from 6 s (36 k-points) to 8 s (45 k-points) on 4 vCPUs (AMD EPYC), summing to 20 s.", "r²SCAN+rVV10 single point with band energies, 3 runs (cell with vacuum): from 64 s (40 atoms, 9 k-points, bands at 20 k-points) to 2.3 min (50 atoms, 6 k-points, bands at 17 k-points) on 16 vCPUs (Intel Xeon), summing to 5.0 min.", "r²SCAN+rVV10 single point with band energies, 2 runs (10 atoms, bands at 1 k-point): 6 s (3×3×3 k-mesh) and 11 s (48 k-points) on 4 vCPUs (AMD EPYC).", "HSE06 single point with band energies (10 atoms, 48 k-points, bands at 1 k-point): 21 s on 32 vCPUs (Intel Xeon).", "HSE06 single point, 3 runs (30 atoms, 4 k-points, cell with vacuum): 39 s to 3.5 min each on 16 vCPUs, summing to 5.3 min.", "Together these used 6.9 vCPU-hours.", "These runs were for 3 cuts of its faces together."]}}